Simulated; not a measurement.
{"material": "amorphous TiO₂ on GaP", "family": "amorphous insulators on silicon, germanium and other cubic channels", "design": {"channel": "GaP", "host": "Ti", "guest": null, "share": 0.3, "nitrogen": 0}, "what": "one periodic stack of amorphous TiO₂ and GaP(001), with two interfaces", "formula": "Ga48Ti40O92P40", "method": "A stack is periodic, with two abrupt interfaces on GaP(001), and has no native oxide, interlayer, hydrogen or fixed charge. Both of the channel's faces end in Ga. The insulator has just enough extra anions to take the electrons of the faces' cut bonds. The insulator was melted and quenched between the faces by the learned potential PET-MAD, with every mass set to 25 u, under restraints that keep the channel whole, its back bonds free of anions, the anions apart and the film unpolarised. Then r²SCAN relaxed it for up to about eight steps at one k-point, with the channel's inner planes held, and lined up the two sides by the potentials at their atoms. The insulator's edges are medians over 6 cells of the glass alone, which PET-MAD quenched and r²SCAN relaxed. They are from PBE0 with 1/ε∞ of exact exchange, in one snapshot of PET-MAD's zero-point and 300 K vibrations. The channel's edges are HSE06's at r²SCAN's lattice, with the valence edge raised as spin–orbit coupling raises r²SCAN's. The code is our DFT code, but for the channel's lattice and spin–orbit shift and the glass's ε∞, which are VASP's.", "check_against_measurements": {"summary": "This method failed its check, against internal photoemission from one group on 12 channels and photoemission from seven groups on silicon. Between channels, a change in the insulator's conduction edge over the channel's valence edge was 0.68 eV off (root mean square), where 0.5 was allowed and predicting no change gives 0.70. A change of insulator was 0.69 eV off for electrons, against 0.64, and 0.87 for holes, against 0.92. Without silica, both were about twice as far off as predicting no change. Against internal photoemission, the conduction edges of insulators other than silica lay 0.5 eV too low on silicon, on average, and 0.5 eV too high on germanium. Barriers for holes were 0.7 eV too high on average, and Al₂O₃'s and HfO₂'s on silicon 0.9 to 2.3 eV too high. Nine of the alloy channels weren't compared, SiGe among them. The channel's gap, which the barrier for electrons subtracts, is unchecked, as are the density, the permittivity and the bonds.", "properties": {}}, "caveats": ["The potential feels no long-range field, and it sets where the ions near the interface end up, and so the interface's dipole. Melting eight pairs again in r²SCAN moved their mean barriers by up to 0.7 eV, and the standard errors leave that out.", "A stack has a gap if r²SCAN gives it over 0.3 eV at its one k-point. The others are averaged in, and the mean is unsound if they are the majority.", "By our own rule, a cell is partly crystallised if its cations' strongest Bragg peak is over half a perfect crystal's. Glassy ones have 0.15 to 0.4 of it, and some lie between.", "The hybrid's gaps of these glasses can miss those of real films by about 2 eV either way. Silica's is 9.9 eV against a measured 8.9 (Afanas'ev and Stesmans, 2000)."], "this_stack": {"electron_barrier_ev": -0.306, "hole_barrier_ev": 2.729, "r2scan_gap_at_one_k_point_ev": 1.091}, "mean_of_all_stacks": {"electron_barrier_ev": -0.018, "hole_barrier_ev": 2.441, "percent_with_a_gap": 100.0}, "partly_crystallised": false, "strongest_bragg_peak_of_the_cations": 0.223, "mean_atom_of_the_channel_faces": {"bonds_to_insulator_anions": 2.062, "bonds_to_insulator_cations": 0.125, "bonds_along_the_face": 0.0, "share_with_under_four_bonds": 0.062}, "largest_force_left_ev_angstrom": 0.077, "quench_ps": 14.1, "structure_from_learned_potential": {"lattice_angstrom": [[10.9, 0.0, 0.0], [0.0, 10.9, 0.0], [0.0, 0.0, 30.806]], "sites_fractional": [["Ga", 0.0072, 0.0454, 0.4505], ["Ga", 0.2232, 0.2218, 0.4309], ["Ga", 0.9576, 0.457, 0.4507], ["Ga", 0.2614, 0.7732, 0.4442], ["Ga", 0.5347, 0.0114, 0.4502], ["Ga", 0.7538, 0.2426, 0.4382], ["Ga", 0.5281, 0.5191, 0.4437], ["Ga", 0.74, 0.7433, 0.4374], ["P", 0.1185, 0.3819, 0.4], ["P", 0.3899, 0.1204, 0.4026], ["P", 0.1193, 0.8871, 0.4037], ["P", 0.3783, 0.6291, 0.4018], ["P", 0.6237, 0.3745, 0.398], ["P", 0.8817, 0.1258, 0.3945], ["P", 0.6215, 0.878, 0.3966], ["P", 0.8808, 0.6181, 0.4017], ["Ga", 0.0027, 0.2532, 0.3526], ["Ga", 0.2499, 0.9974, 0.3565], ["Ga", 0.0038, 0.7523, 0.3576], ["Ga", 0.2521, 0.5041, 0.3562], ["Ga", 0.5, 0.2517, 0.3544], ["Ga", 0.7522, 0.9998, 0.3536], ["Ga", 0.4978, 0.7494, 0.3541], ["Ga", 0.752, 0.5009, 0.355], ["P", 0.125, 0.125, 0.3096], ["P", 0.375, 0.375, 0.3096], ["P", 0.125, 0.625, 0.3096], ["P", 0.375, 0.875, 0.3096], ["P", 0.625, 0.125, 0.3096], ["P", 0.875, 0.375, 0.3096], ["P", 0.625, 0.625, 0.3096], ["P", 0.875, 0.875, 0.3096], ["Ga", 0.0, 0.0, 0.2654], ["Ga", 0.25, 0.25, 0.2654], ["Ga", 0.0, 0.5, 0.2654], ["Ga", 0.25, 0.75, 0.2654], ["Ga", 0.5, 0.0, 0.2654], ["Ga", 0.75, 0.25, 0.2654], ["Ga", 0.5, 0.5, 0.2654], ["Ga", 0.75, 0.75, 0.2654], ["P", 0.125, 0.375, 0.2211], ["P", 0.375, 0.125, 0.2211], ["P", 0.125, 0.875, 0.2211], ["P", 0.375, 0.625, 0.2211], ["P", 0.625, 0.375, 0.2211], ["P", 0.875, 0.125, 0.2211], ["P", 0.625, 0.875, 0.2211], ["P", 0.875, 0.625, 0.2211], ["Ga", 0.0, 0.25, 0.1769], ["Ga", 0.25, 0.0, 0.1769], ["Ga", 0.0, 0.75, 0.1769], ["Ga", 0.25, 0.5, 0.1769], ["Ga", 0.5, 0.25, 0.1769], ["Ga", 0.75, 0.0, 0.1769], ["Ga", 0.5, 0.75, 0.1769], ["Ga", 0.75, 0.5, 0.1769], ["P", 0.125, 0.125, 0.1327], ["P", 0.375, 0.375, 0.1327], ["P", 0.125, 0.625, 0.1327], ["P", 0.375, 0.875, 0.1327], ["P", 0.625, 0.125, 0.1327], ["P", 0.875, 0.375, 0.1327], ["P", 0.625, 0.625, 0.1327], ["P", 0.875, 0.875, 0.1327], ["Ga", 0.0075, 0.0013, 0.0864], ["Ga", 0.2489, 0.2519, 0.0861], ["Ga", 0.005, 0.4968, 0.0884], ["Ga", 0.2526, 0.7493, 0.0864], ["Ga", 0.4958, 0.0012, 0.0881], ["Ga", 0.7517, 0.2503, 0.0879], ["Ga", 0.4995, 0.4972, 0.0869], ["Ga", 0.7468, 0.7503, 0.091], ["P", 0.1231, 0.3743, 0.0385], ["P", 0.378, 0.1306, 0.0414], ["P", 0.1308, 0.8769, 0.0406], ["P", 0.3862, 0.6279, 0.0418], ["P", 0.6305, 0.375, 0.0406], ["P", 0.8814, 0.1325, 0.0427], ["P", 0.6184, 0.8677, 0.0475], ["P", 0.8759, 0.6279, 0.0509], ["Ga", 0.9649, 0.2832, 0.9932], ["Ga", 0.265, 0.9984, 0.995], ["Ga", 0.9767, 0.7592, 0.0031], ["Ga", 0.233, 0.5317, 0.0014], ["Ga", 0.5372, 0.2219, 0.9982], ["Ga", 0.7589, 0.9857, 0.0096], ["Ga", 0.5382, 0.7342, 0.9912], ["Ga", 0.7619, 0.5124, 0.0023], ["O", 0.0656, 0.7543, 0.7353], ["Ti", 0.437, 0.854, 0.5327], ["Ti", 0.7246, 0.7599, 0.5903], ["O", 0.0254, 0.493, 0.503], ["Ti", 0.7525, 0.7647, 0.6938], ["Ti", 0.127, 0.037, 0.897], ["O", 0.8493, 0.1788, 0.6098], ["O", 0.2251, 0.8312, 0.7912], ["O", 0.3206, 0.2003, 0.5808], ["Ti", 0.0295, 0.4751, 0.8207], ["Ti", 0.5535, 0.3357, 0.8954], ["O", 0.788, 0.841, 0.4825], ["O", 0.6803, 0.6439, 0.976], ["O", 0.1595, 0.8393, 0.6279], ["O", 0.9718, 0.0527, 0.8707], ["O", 0.1641, 0.3723, 0.8191], ["O", 0.3951, 0.124, 0.8264], ["O", 0.6372, 0.6402, 0.468], ["O", 0.8462, 0.903, 0.7189], ["Ti", 0.7684, 0.7539, 0.9338], ["Ti", 0.4171, 0.1327, 0.707], ["O", 0.1062, 0.6203, 0.8229], ["Ti", 0.6113, 0.5923, 0.5295], ["Ti", 0.0274, 0.7309, 0.6235], ["O", 0.3379, 0.6696, 0.862], ["O", 0.5641, 0.4561, 0.6597], ["O", 0.3909, 0.9389, 0.5836], ["O", 0.5801, 0.0429, 0.8798], ["O", 0.8624, 0.7777, 0.6355], ["O", 0.4676, 0.3145, 0.7343], ["Ti", 0.7305, 0.553, 0.7655], ["O", 0.7512, 0.3923, 0.7452], ["O", 0.4006, 0.3467, 0.8622], ["O", 0.5931, 0.4796, 0.79], ["Ti", 0.4209, 0.3887, 0.6798], ["O", 0.7424, 0.6358, 0.8912], ["Ti", 0.2834, 0.2605, 0.8381], ["O", 0.1896, 0.1322, 0.7962], ["O", 0.0479, 0.6043, 0.6602], ["O", 0.9967, 0.4929, 0.8888], ["Ti", 0.7287, 0.0672, 0.6093], ["O", 0.3621, 0.8648, 0.4795], ["O", 0.3174, 0.0326, 0.7433], ["O", 0.982, 0.4581, 0.7563], ["Ti", 0.5678, 0.0726, 0.8232], ["O", 0.8452, 0.6492, 0.7226], ["O", 0.4133, 0.7002, 0.7678], ["Ti", 0.6031, 0.3257, 0.7698], ["O", 0.2425, 0.5184, 0.9384], ["O", 0.5198, 0.5377, 0.5786], ["O", 0.5864, 0.1218, 0.5874], ["O", 0.6066, 0.2409, 0.8214], ["O", 0.2707, 0.2306, 0.7042], ["O", 0.1368, 0.1368, 0.4685], ["O", 0.9649, 0.0319, 0.7931], ["Ti", 0.2033, 0.7495, 0.8473], ["Ti", 0.7567, 0.9814, 0.5066], ["O", 0.8087, 0.8497, 0.8803], ["O", 0.6437, 0.7328, 0.644], ["Ti", 0.1481, 0.1454, 0.732], ["O", 0.2215, 0.9379, 0.8611], ["O", 0.1172, 0.7425, 0.8992], ["O", 0.72, 0.0041, 0.8043], ["Ti", 0.9613, 0.2755, 0.6381], ["O", 0.105, 0.6368, 0.9876], ["Ti", 0.7101, 0.0373, 0.7243], ["O", 0.8487, 0.5585, 0.8128], ["O", 0.4755, 0.9209, 0.802], ["O", 0.6784, 0.1072, 0.4657], ["Ti", 0.4312, 0.105, 0.6086], ["O", 0.5621, 0.1064, 0.7433], ["O", 0.25, 0.4794, 0.5507], ["O", 0.1502, 0.0348, 0.9535], ["O", 0.1872, 0.5668, 0.7348], ["Ti", 0.0291, 0.5921, 0.7191], ["O", 0.9092, 0.8157, 0.8074], ["Ti", 0.2386, 0.3451, 0.5876], ["O", 0.3999, 0.6963, 0.6324], ["Ti", 0.547, 0.002, 0.9371], ["Ti", 0.9074, 0.31, 0.7269], ["O", 0.6407, 0.0853, 0.9799], ["Ti", 0.3068, 0.9893, 0.8004], ["Ti", 0.3846, 0.5848, 0.9124], ["O", 0.9706, 0.238, 0.9352], ["O", 0.3193, 0.4313, 0.6288], ["Ti", 0.3689, 0.5845, 0.5851], ["O", 0.841, 0.3526, 0.4684], ["O", 0.9048, 0.0456, 0.4984], ["O", 0.5578, 0.9588, 0.5074], ["O", 0.3876, 0.0101, 0.6607], ["O", 0.0816, 0.326, 0.6018], ["O", 0.8691, 0.417, 0.9698], ["O", 0.5216, 0.4864, 0.9152], ["Ti", 0.131, 0.5958, 0.525], ["O", 0.9217, 0.6806, 0.9466], ["O", 0.3369, 0.7061, 0.5477], ["Ti", 0.8588, 0.957, 0.8351], ["O", 0.6262, 0.8679, 0.7251], ["O", 0.0472, 0.6747, 0.5703], ["O", 0.7251, 0.3337, 0.898], ["O", 0.8029, 0.1712, 0.7315], ["O", 0.1621, 0.6835, 0.4791], ["O", 0.668, 0.7113, 0.8039], ["Ti", 0.3188, 0.8513, 0.6412], ["Ti", 0.5466, 0.7889, 0.7711], ["O", 0.9382, 0.3059, 0.8438], ["O", 0.0891, 0.9938, 0.7202], ["O", 0.5029, 0.2385, 0.9394], ["O", 0.4225, 0.7005, 0.9486], ["O", 0.4638, 0.221, 0.6555], ["O", 0.8513, 0.8707, 0.9795], ["O", 0.8909, 0.3883, 0.6731], ["O", 0.5786, 0.7555, 0.551], ["O", 0.3971, 0.5453, 0.7006], ["O", 0.3026, 0.8063, 0.6977], ["O", 0.7564, 0.9317, 0.5709], ["O", 0.6202, 0.8529, 0.9443], ["Ti", 0.8893, 0.353, 0.9049], ["O", 0.6945, 0.0294, 0.6648], ["Ti", 0.7967, 0.7002, 0.8414], ["Ti", 0.2578, 0.716, 0.743], ["Ti", 0.9864, 0.8982, 0.7512], ["O", 0.6242, 0.6458, 0.7217], ["O", 0.759, 0.6226, 0.5621], ["O", 0.025, 0.2081, 0.6866], ["Ti", 0.5253, 0.6119, 0.6715], ["Ti", 0.0312, 0.1773, 0.8229], ["O", 0.516, 0.4763, 0.5007], ["Ti", 0.0689, 0.6091, 0.9278], ["O", 0.0244, 0.2361, 0.7643], ["O", 0.1684, 0.1886, 0.8749], ["O", 0.3995, 0.972, 0.9582]]}, "structure_after_r2scan": {"lattice_angstrom": [[10.9, 0.0, 0.0], [0.0, 10.9, 0.0], [0.0, 0.0, 30.806]], "sites_fractional": [["Ga", 0.0087, 0.0419, 0.4495], ["Ga", 0.2236, 0.22, 0.431], ["Ga", 0.9568, 0.4527, 0.4485], ["Ga", 0.2583, 0.7685, 0.4433], ["Ga", 0.5361, 0.0113, 0.449], ["Ga", 0.7531, 0.24, 0.4376], ["Ga", 0.5257, 0.5157, 0.4431], ["Ga", 0.7395, 0.7403, 0.4368], ["P", 0.119, 0.3793, 0.3996], ["P", 0.3897, 0.1197, 0.4023], ["P", 0.1179, 0.885, 0.4034], ["P", 0.3773, 0.6271, 0.4016], ["P", 0.6223, 0.3724, 0.3978], ["P", 0.8817, 0.1236, 0.3942], ["P", 0.6217, 0.8759, 0.3961], ["P", 0.8807, 0.6164, 0.4013], ["Ga", 0.0019, 0.2518, 0.3524], ["Ga", 0.2493, 0.9971, 0.3564], ["Ga", 0.0025, 0.7511, 0.3569], ["Ga", 0.2514, 0.5029, 0.3556], ["Ga", 0.499, 0.2505, 0.3539], ["Ga", 0.7515, 0.9988, 0.3532], ["Ga", 0.4969, 0.7482, 0.3538], ["Ga", 0.751, 0.4998, 0.3549], ["P", 0.125, 0.125, 0.3096], ["P", 0.375, 0.375, 0.3096], ["P", 0.125, 0.625, 0.3096], ["P", 0.375, 0.875, 0.3096], ["P", 0.625, 0.125, 0.3096], ["P", 0.875, 0.375, 0.3096], ["P", 0.625, 0.625, 0.3096], ["P", 0.875, 0.875, 0.3096], ["Ga", 0.0, 0.0, 0.2654], ["Ga", 0.25, 0.25, 0.2654], ["Ga", 0.0, 0.5, 0.2654], ["Ga", 0.25, 0.75, 0.2654], ["Ga", 0.5, 0.0, 0.2654], ["Ga", 0.75, 0.25, 0.2654], ["Ga", 0.5, 0.5, 0.2654], ["Ga", 0.75, 0.75, 0.2654], ["P", 0.125, 0.375, 0.2211], ["P", 0.375, 0.125, 0.2211], ["P", 0.125, 0.875, 0.2211], ["P", 0.375, 0.625, 0.2211], ["P", 0.625, 0.375, 0.2211], ["P", 0.875, 0.125, 0.2211], ["P", 0.625, 0.875, 0.2211], ["P", 0.875, 0.625, 0.2211], ["Ga", 0.0, 0.25, 0.1769], ["Ga", 0.25, 0.0, 0.1769], ["Ga", 0.0, 0.75, 0.1769], ["Ga", 0.25, 0.5, 0.1769], ["Ga", 0.5, 0.25, 0.1769], ["Ga", 0.75, 0.0, 0.1769], ["Ga", 0.5, 0.75, 0.1769], ["Ga", 0.75, 0.5, 0.1769], ["P", 0.125, 0.125, 0.1327], ["P", 0.375, 0.375, 0.1327], ["P", 0.125, 0.625, 0.1327], ["P", 0.375, 0.875, 0.1327], ["P", 0.625, 0.125, 0.1327], ["P", 0.875, 0.375, 0.1327], ["P", 0.625, 0.625, 0.1327], ["P", 0.875, 0.875, 0.1327], ["Ga", 0.0062, 0.0024, 0.0867], ["Ga", 0.2468, 0.2532, 0.0864], ["Ga", 0.0028, 0.4981, 0.0883], ["Ga", 0.2509, 0.7501, 0.0868], ["Ga", 0.4948, 0.0018, 0.0886], ["Ga", 0.7507, 0.2511, 0.0879], ["Ga", 0.4986, 0.4976, 0.0873], ["Ga", 0.7455, 0.7511, 0.0911], ["P", 0.1189, 0.3747, 0.0377], ["P", 0.3745, 0.1297, 0.0418], ["P", 0.1285, 0.8773, 0.0406], ["P", 0.3825, 0.6267, 0.0417], ["P", 0.6284, 0.3757, 0.0406], ["P", 0.8799, 0.1329, 0.0421], ["P", 0.6168, 0.8686, 0.0472], ["P", 0.8732, 0.6287, 0.05], ["Ga", 0.9596, 0.2841, 0.9925], ["Ga", 0.2631, 0.9974, 0.9949], ["Ga", 0.974, 0.7608, 0.0023], ["Ga", 0.2258, 0.5334, 0.0012], ["Ga", 0.5331, 0.2202, 0.9998], ["Ga", 0.757, 0.9862, 0.009], ["Ga", 0.5313, 0.7345, 0.993], ["Ga", 0.7572, 0.5144, 0.0015], ["O", 0.0639, 0.7455, 0.7342], ["Ti", 0.4355, 0.8502, 0.5303], ["Ti", 0.7244, 0.7545, 0.5881], ["O", 0.0236, 0.4845, 0.5017], ["Ti", 0.7522, 0.756, 0.6916], ["Ti", 0.1284, 0.0296, 0.8962], ["O", 0.849, 0.172, 0.6093], ["O", 0.2213, 0.8245, 0.79], ["O", 0.3211, 0.1941, 0.577], ["Ti", 0.0255, 0.4679, 0.8195], ["Ti", 0.5443, 0.3395, 0.8987], ["O", 0.7886, 0.8371, 0.482], ["O", 0.6734, 0.6463, 0.9754], ["O", 0.1573, 0.8333, 0.6258], ["O", 0.9744, 0.0494, 0.869], ["O", 0.1571, 0.3577, 0.8193], ["O", 0.3946, 0.118, 0.8239], ["O", 0.6364, 0.636, 0.4673], ["O", 0.8459, 0.8933, 0.7187], ["Ti", 0.7612, 0.7558, 0.9338], ["Ti", 0.4129, 0.1216, 0.7045], ["O", 0.1072, 0.6101, 0.8215], ["Ti", 0.6096, 0.589, 0.5278], ["Ti", 0.025, 0.7246, 0.6221], ["O", 0.3348, 0.6696, 0.8616], ["O", 0.5664, 0.4427, 0.6578], ["O", 0.3878, 0.9319, 0.5822], ["O", 0.5815, 0.0467, 0.879], ["O", 0.8618, 0.7724, 0.6348], ["O", 0.4705, 0.3022, 0.7311], ["Ti", 0.7315, 0.5507, 0.7639], ["O", 0.7525, 0.3897, 0.7441], ["O", 0.4058, 0.337, 0.8603], ["O", 0.5909, 0.4763, 0.7875], ["Ti", 0.4219, 0.3789, 0.6778], ["O", 0.7344, 0.6344, 0.8904], ["Ti", 0.2838, 0.252, 0.8376], ["O", 0.1859, 0.1244, 0.7962], ["O", 0.0472, 0.5973, 0.6583], ["O", 0.9905, 0.4905, 0.8881], ["Ti", 0.7291, 0.0595, 0.6083], ["O", 0.356, 0.8627, 0.479], ["O", 0.3125, 0.0246, 0.7423], ["O", 0.9832, 0.4521, 0.7556], ["Ti", 0.5677, 0.0653, 0.8223], ["O", 0.8449, 0.6408, 0.721], ["O", 0.4132, 0.6939, 0.7651], ["Ti", 0.6037, 0.3243, 0.7671], ["O", 0.2353, 0.5222, 0.9377], ["O", 0.5217, 0.5352, 0.5794], ["O", 0.5857, 0.1128, 0.5864], ["O", 0.6144, 0.2274, 0.8143], ["O", 0.2673, 0.2233, 0.7041], ["O", 0.1373, 0.1332, 0.4679], ["O", 0.96, 0.0282, 0.7919], ["Ti", 0.1987, 0.7452, 0.8463], ["Ti", 0.7575, 0.9786, 0.5053], ["O", 0.8053, 0.8468, 0.8794], ["O", 0.6437, 0.7237, 0.6417], ["Ti", 0.1449, 0.1383, 0.7319], ["O", 0.2226, 0.9318, 0.8595], ["O", 0.1054, 0.7422, 0.8964], ["O", 0.7164, 0.992, 0.8016], ["Ti", 0.9616, 0.2684, 0.6374], ["O", 0.101, 0.6417, 0.986], ["Ti", 0.709, 0.0266, 0.7227], ["O", 0.8468, 0.5552, 0.8117], ["O", 0.4726, 0.9136, 0.8017], ["O", 0.6781, 0.1051, 0.4656], ["Ti", 0.4285, 0.0966, 0.6058], ["O", 0.557, 0.0865, 0.7375], ["O", 0.2479, 0.4749, 0.5494], ["O", 0.1466, 0.0271, 0.9526], ["O", 0.1892, 0.5599, 0.7315], ["Ti", 0.0298, 0.5839, 0.7174], ["O", 0.9109, 0.8109, 0.8076], ["Ti", 0.2388, 0.3382, 0.5853], ["O", 0.3962, 0.6898, 0.6312], ["Ti", 0.5453, 0.0065, 0.9369], ["Ti", 0.9044, 0.3018, 0.7257], ["O", 0.6385, 0.0873, 0.9799], ["Ti", 0.3042, 0.9826, 0.7994], ["Ti", 0.3766, 0.5933, 0.9141], ["O", 0.9628, 0.238, 0.934], ["O", 0.3216, 0.4214, 0.6263], ["Ti", 0.3695, 0.5788, 0.5834], ["O", 0.838, 0.3527, 0.4672], ["O", 0.9053, 0.0415, 0.4971], ["O", 0.5574, 0.9528, 0.5057], ["O", 0.3824, 0.0023, 0.6584], ["O", 0.0836, 0.3183, 0.6018], ["O", 0.8632, 0.4175, 0.9685], ["O", 0.5072, 0.4882, 0.9191], ["Ti", 0.1264, 0.5879, 0.5236], ["O", 0.9147, 0.6783, 0.9456], ["O", 0.3448, 0.6984, 0.5449], ["Ti", 0.8572, 0.9524, 0.8339], ["O", 0.6264, 0.8549, 0.7233], ["O", 0.0437, 0.6695, 0.5689], ["O", 0.7151, 0.3356, 0.8967], ["O", 0.7975, 0.166, 0.7284], ["O", 0.1605, 0.6772, 0.4784], ["O", 0.668, 0.7059, 0.8017], ["Ti", 0.316, 0.8438, 0.6391], ["Ti", 0.5445, 0.785, 0.7702], ["O", 0.9336, 0.3026, 0.8431], ["O", 0.0859, 0.9864, 0.7202], ["O", 0.4958, 0.2375, 0.9411], ["O", 0.4157, 0.7114, 0.949], ["O", 0.458, 0.2104, 0.6531], ["O", 0.8474, 0.8701, 0.978], ["O", 0.8912, 0.3816, 0.6723], ["O", 0.5818, 0.7531, 0.5497], ["O", 0.3989, 0.5357, 0.6973], ["O", 0.2986, 0.8006, 0.6963], ["O", 0.7589, 0.9276, 0.57], ["O", 0.6186, 0.8577, 0.9433], ["Ti", 0.8809, 0.3538, 0.9051], ["O", 0.6976, 0.0127, 0.6629], ["Ti", 0.7934, 0.6956, 0.8415], ["Ti", 0.2553, 0.7106, 0.7413], ["Ti", 0.9847, 0.8901, 0.7513], ["O", 0.6257, 0.6333, 0.7181], ["O", 0.7586, 0.617, 0.5604], ["O", 0.0232, 0.1992, 0.6857], ["Ti", 0.5285, 0.6, 0.6685], ["Ti", 0.029, 0.1756, 0.8229], ["O", 0.5114, 0.4742, 0.5006], ["Ti", 0.0609, 0.6091, 0.9267], ["O", 0.0205, 0.2292, 0.7636], ["O", 0.1739, 0.1816, 0.8762], ["O", 0.3973, 0.9771, 0.9572]]}, "definitions": "The barrier for holes is the channel's valence edge less the insulator's, and that for electrons is the insulator's conduction edge less the channel's. By our own rule, the glass's valence edge passes over one filled level for every 20 anions, which in oxides usually puts it 0.2 to 0.7 eV under the highest, and with nitrogen can put it further. Its conduction edge passes over up to as many empty levels that are spread over fewer than ten atoms.", "run_times": ["r²SCAN and HSE06 on the channel's crystal in our DFT code (8 atoms): 15 s on 16 vCPUs (AMD EPYC).", "melt, quench and vibrations of the glass with PET-MAD, 6 runs (105 atoms): 1,273 to 3,228 s each on 4 vCPUs (AMD EPYC, Intel Xeon).", "r²SCAN relaxation of the glass in our DFT code, 6 runs (105 atoms): 143 to 1,404 s each on 16 vCPUs (AMD EPYC, Intel Xeon).", "levels of the glass in our DFT code, once with HSE06 and twice with dielectric-dependent PBE0, 6 runs (105 atoms): 282 to 732 s each on 16 vCPUs (AMD EPYC).", "melt and quench of the insulator on the channel with PET-MAD, 10 runs (220 atoms): 542 to 1,362 s each on 16 vCPUs (Intel Xeon).", "r²SCAN relaxation of the stack in our DFT code, 10 runs (220 atoms): 165 to 493 s each on 16 vCPUs (AMD EPYC, Intel Xeon)."]}